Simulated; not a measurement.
{"formula": "Np2O5", "space_group": "C2/c", "property": "effective masses", "method": {"name": "r²SCAN without spin–orbit coupling or phonons, as the bare bands' conductivity masses, averaged over each edge's carriers at 300 K", "program": "The DFT code and BoltzTraP2 26.3.1"}, "notes": ["A carrier's mass is the harmonic mean over directions.", "The distance to the next band is the least at one k-point, among the states within 0.1 eV of the edge.", "The moments are held in their order, which a real crystal may have lost at 300 K. Another order, even of nearly the same energy, can halve or double a heavy mass.", "Values are capped at 50 mₑ. A heavier mass is only rough, and the interpolation's noise can make it far too light.", "The magnetic cell is 4 times as large as the crystal's primitive cell. That folds the bands, so the next band can be the same one, brought from another wavevector.", "In reality an actinide's 5f bands are much changed by spin–orbit coupling and by correlation, which are left out, so the figures for any edge that is made of them are only a rough guide.", "The remaining notes are on the crystal's structure and ground state.", "A measured crystal that otherwise matches it is reported with a distortion to a lower symmetry, which the calculated one lacks.", "A partly filled 5f shell has several states in r²SCAN, and a calculation can end in one that is up to 0.1 eV per atom above the lowest, with another gap and another ranking of the magnetic orders.", "The ground state's moments on neptunium are the spins alone, without the orbital moments that spin–orbit coupling brings. The real moments on neptunium, and their order, may be quite different, or they may vanish.", "r²SCAN puts the filled 5f levels of neptunium too high and the empty ones too low, so the real gap may be much wider than r²SCAN's, as it was by 1.5 to 2 eV in our tests of three dioxides.", "With spin–orbit coupling a gap in r²SCAN is usually too narrow, so it needn't be nearer the real one than the gap without.", "r²SCAN can choose the wrong magnetic order, or give one to a crystal that really has none."], "caution": "Some of these results are doubtful; see the notes after them.", "structure": {"cell": {"a": 9.348, "b": 6.625, "c": 8.14, "beta": 116.15}, "sites": [["Np", "4a", 0, 0, 0], ["Np", "4e", 0, 0.459, 0.25], ["O", "4e", 0, 0.1007, 0.25], ["O", "8f", 0.0101, 0.294, 0.9669], ["O", "8f", 0.2226, 0.4639, 0.3558]], "relaxed_in": "r²SCAN", "starting_structure": "a measured one from the Crystallography Open Database"}, "values": {"electron_mass_mₑ": 4.8, "electron_masses_by_direction_mₑ": {"along b": 3.1, "along c": 3.4, "normal to the bc plane": "over 50"}, "electron_density_of_states_mass_mₑ": 7.2, "effective_density_of_conduction_states_at_300_K_per_cm3": 4.8e+20, "distance_to_the_next_conduction_band_of_its_spin_eV": 0.0, "hole_mass_mₑ": 8.7, "hole_masses_by_direction_mₑ": {"along c": 5.2, "along b": 6.6, "normal to the bc plane": "over 50"}, "hole_density_of_states_mass_mₑ": 6.2, "effective_density_of_valence_states_at_300_K_per_cm3": 3.8e+20, "distance_to_the_next_valence_band_of_its_spin_eV": 0.01}, "ground_state": {"method": "r²SCAN", "program": "dft", "energy_above_hull_meV_per_atom": 0, "magnetic_order": "antiferromagnetic"}, "notes_on_the_results": {"notes": ["Electrons: 3.06 mₑ along b, 3.40 along c and over 13000 normal to the bc plane, with a harmonic mean of 4.83. Their density-of-states mass, with all bands and valleys, is 7.20 mₑ. Two bands of one spin meet at the edge, to within 5 meV.", "Holes: 5.21 mₑ along c, 6.59 along b and over 5400 normal to the bc plane, with a harmonic mean of 8.73. Their density-of-states mass, with all bands and valleys, is 6.16 mₑ. At the edge's own wavevector, the next band of its spin lies 0.04 eV lower. Among the states within 0.1 eV of the edge, that vertical distance falls to about 0.01 eV.", "The gap of these bands, 1.21 eV, is well under HSE06's, 3.13, so their edges may be other states than the real ones, or have other shapes.", "The remaining notes are on the crystal's structure and ground state.", "The crystal's relaxation began in space group P2/c with 28 atoms in the primitive cell, and ended within 0.03 Å of the higher symmetry of space group C2/c.", "The ground state's band edges weren't searched for again with spin–orbit coupling, so its gap with that may be too wide."], "on_the_method": {"known_error": "We have no test on magnets or on bands as narrow as its electrons' and holes', whose masses depend strongly on the functional, and whose real carriers often hop as small polarons."}}, "run_times": {"this_property": ["r²SCAN single point with band energies, with its SCF unconverged, 9 runs (56 atoms, 48 k-points, spin-polarised): from 15 min to 19 min (both of those: bands at 160 k-points) on 16 vCPUs (AMD EPYC), summing to 2.5 h.", "r²SCAN single point with band energies, 9 runs (56 atoms, 48 k-points, spin-polarised): from 17 min (bands at 124 k-points) to 46 min (bands at 133 k-points) on 32 vCPUs, summing to 4.7 h.", "BoltzTraP2, band interpolation and Boltzmann transport (56 atoms, 66 bands, 510 irreducible k-points): 10 s on 4 vCPUs (Intel Xeon).", "Together these used 191 vCPU-hours."]}}